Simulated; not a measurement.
{"formula": "K3TeCl", "space_group": "P2_1/m", "property": "effective masses", "method": {"name": "r²SCAN+rVV10 without spin–orbit coupling or phonons, as the bare bands' conductivity masses, averaged over each edge's carriers at 300 K", "program": "The DFT code and BoltzTraP2 26.3.1", "known_error": "In our tests against HSE06 with spin–orbit coupling, r²SCAN's mean masses were 8% off for the electrons of 12 semiconductors and 13% off for the holes of nine, which were mostly too light."}, "notes": ["A carrier's mass is the harmonic mean over directions.", "The distance to the next band is the least at one k-point, among the states within 0.1 eV of the edge.", "Spin–orbit coupling on its heavy atoms can change the masses markedly.", "Values are capped at 50 mₑ. A heavier mass is only rough, and the interpolation's noise can make it far too light.", "Coordinates of k are in the reciprocal axes of the conventional cell.", "The remaining notes are on the crystal's structure and ground state.", "The gap in r²SCAN+rVV10 is typically 20 to 30% too narrow, by our tests."], "caution": "Some of these results are doubtful; see the notes after them.", "structure": {"cell": {"a": 8.885, "b": 4.814, "c": 9.162, "beta": 97.31}, "sites": [["K", "2e", 0.0945, 0.25, 0.3187], ["K", "2e", 0.3187, 0.25, 0.9633], ["K", "2e", 0.6215, 0.25, 0.384], ["Te", "2e", 0.6433, 0.25, 0.7724], ["Cl", "2e", 0.1398, 0.25, 0.6575]], "relaxed_in": "r²SCAN+rVV10", "starting_structure": "a calculated one from the Alexandria database"}, "values": {"electron_mass_mₑ": 0.42, "electron_masses_by_direction_mₑ": {"at 19° from [101]": 0.36, "at 21° from [10−1]": 0.44, "along b": 0.47}, "electron_density_of_states_mass_mₑ": 0.41, "effective_density_of_conduction_states_at_300_K_per_cm3": 6.5e+18, "conduction_bottom_at": "Γ", "distance_to_the_next_conduction_band_eV": 1.27, "hole_mass_mₑ": 1.3, "hole_masses_by_direction_mₑ": {"along b": 0.44, "along c": "over 50", "normal to the bc plane": "over 50"}, "hole_density_of_states_mass_mₑ": 6.8, "effective_density_of_valence_states_at_300_K_per_cm3": 4.5e+20, "valence_top_at": "Γ", "distance_to_the_next_valence_band_eV": 0.0}, "ground_state": {"method": "r²SCAN+rVV10", "program": "dft", "energy_above_hull_meV_per_atom": 56, "magnetic_order": "none"}, "notes_on_the_results": {"notes": ["Holes, whose edge lies at Γ: 0.44 mₑ along b, 91 along c and 9700 normal to the bc plane, with a harmonic mean of 1.32. Their density-of-states mass, with all bands and valleys, is 6.84 mₑ. At the edge's own wavevector, the next band lies 0.03 eV lower. Among the states within 0.1 eV of the edge, that vertical distance falls to zero.", "With spin–orbit coupling the valence top is at a point near k = (0.25, 0, −0.25), so the holes' masses may differ from these."]}, "run_times": {"this_property": ["r²SCAN+rVV10 single point with band energies, 6 runs (10 atoms, 24 k-points): from 9 s (bands at 46 k-points) to 18 s (bands at 320 k-points) on 16 vCPUs (Intel Xeon), summing to 83 s.", "r²SCAN+rVV10 single point with band energies (10 atoms, 24 k-points, bands at 1 k-point): 10 s on 4 vCPUs (Intel Xeon).", "BoltzTraP2, band interpolation and Boltzmann transport (10 atoms, 3 bands, 454 irreducible k-points): 13 s on 4 vCPUs (Intel Xeon).", "Together these used 24 vCPU-minutes."]}}